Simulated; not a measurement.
{"formula": "ZnNi3O7", "space_group": "R-3", "property": "magnetic ground state among collinear orders", "method": {"name": "r²SCAN+U (U = 2.4 eV on Ni)", "program": "dft", "known_error": "On oxides and halides with a U in our tests, it told rightly whether a magnet has a net moment or is an antiferromagnet in 158 of 184, missed measured ordered moments by 0.3 μB on average, and gave an order to 10 of 11 that really have none."}, "notes": ["In a compound of low-spin Fe, Co or Ni without moments, the gap in r²SCAN+U can be too wide as well as too narrow."], "values": {"magnetic_order": "none", "kind_of_order_is_decided_in_this_method": true, "net_moment_μB_per_formula_unit": 0.0}, "structure": {"cell": {"a": 7.371, "c": 14.057}, "sites": [["Zn", "6c", 0, 0, 0.1249], ["Ni", "18f", 0.0474, 0.2403, 0.6663], ["O", "6c", 0, 0, 0.2645], ["O", "18f", 0.0453, 0.2378, 0.4007], ["O", "18f", 0.0534, 0.2643, 0.927]], "relaxed_in": "r²SCAN+U (U = 2.4 eV on Ni)", "starting_structure": "a guess, made by putting other elements into another crystal's structure, and relaxing or resizing it with learned potentials"}, "ground_state": {"method": "r²SCAN+U", "program": "dft", "energy_above_hull_meV_per_atom": 117}, "notes_on_the_results": {"notes": ["No lower state came from starting with parallel spins."]}}